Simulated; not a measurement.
{"formula": "(NH4)2NaGaF6", "space_group": "Fm-3m", "property": "Seebeck coefficient against doping and temperature", "of": {"carriers": "holes"}, "method": {"name": "Boltzmann equation at a constant relaxation time, on HSE06's bands with spin–orbit coupling, as our own script fitted them to its levels and r²SCAN's", "program": "The DFT code and BoltzTraP2 26.3.1", "known_error": "In our only tests with gaps over 1 eV in r²SCAN, on three oxides and TiCoSb, whose gaps reach 2.2 eV, it fell short of all 14 measured coefficients, typically by a third."}, "notes": ["BoltzTraP2 interpolated the bands from 32 k-points that symmetry leaves distinct, and misses further points near the edges by about 1 meV.", "Each mass is that of one parabolic band with as many holes and the same conductivity or Seebeck coefficient.", "While one sign of carrier conducts, the coefficient depends on how the relaxation time changes with energy, and not on its length. The second set of values has scattering in proportion to the density of states, which in doped crystals missed measurements by more, nearly always falling short, and sometimes had the wrong sign.", "Doping only moves the Fermi level in the static crystal's bands, which is crude at 10²¹ per cm³. Phonon drag and polarons are left out, and whether the crystal can be so doped or so heated isn't calculated.", "The remaining notes are on the crystal's structure and ground state.", "The gap in r²SCAN is typically 20 to 30% too narrow, by our tests."], "caution": "Some of these results are doubtful; see the notes after them.", "structure": {"cell": {"a": 8.467}, "sites": [["Na", "4a", 0, 0, 0], ["Ga", "4b", 0.5, 0.5, 0.5], ["N", "8c", 0.25, 0.25, 0.25], ["H", "32f", 0.3195, 0.3195, 0.3195], ["F", "24e", 0.2762, 0, 0]], "relaxed_in": "r²SCAN", "starting_structure": "a calculated one from the Materials Project"}, "values": {"net_doping_per_cm3": [1e+18, 1e+19, 1e+20, 1e+21], "seebeck_coefficient_microvolt_per_K": {"300 K": [839, 641, 443, 245], "600 K": [898, 699, 501, 303], "900 K": [925, 727, 529, 330]}, "seebeck_coefficient_with_scattering_by_density_of_states_microvolt_per_K": {"300 K": [798, 599, 402, 210], "600 K": [887, 688, 490, 294], "900 K": [925, 727, 529, 331]}, "conductivity_over_relaxation_time_1e18_per_ohm_m_s": {"300 K": [0.0035, 0.035, 0.34, 3.3], "600 K": [0.0024, 0.024, 0.24, 2.3], "900 K": [0.0018, 0.018, 0.18, 1.8]}, "fermi_level_below_the_valence_band_top_eV": {"300 K": [-0.19, -0.13, -0.07, -0.01], "600 K": [-0.44, -0.33, -0.21, -0.08], "900 K": [-0.71, -0.53, -0.35, -0.17]}, "conductivity_mass_in_electron_masses": {"300 K": [8.1, 8.2, 8.2, 8.5], "600 K": [12, 12, 12, 12], "900 K": [15, 15, 15, 16]}, "seebeck_mass_in_electron_masses": {"300 K": [15, 15, 15, 14], "600 K": [11, 11, 11, 11], "900 K": [9.4, 9.5, 9.4, 9.3]}, "highest_power_factor_over_relaxation_time_1e10_W_per_m_K2_s": {"300 K": 20, "600 K": 21, "900 K": 20}, "doping_at_that_power_factor_per_cm3": {"300 K": 1e+21, "600 K": 1e+21, "900 K": 1e+21}, "seebeck_coefficient_at_that_power_factor_microvolt_per_K": {"300 K": 245, "600 K": 303, "900 K": 330}, "gap_of_these_bands_eV": 8.42}, "ground_state": {"method": "r²SCAN", "program": "dft", "energy_above_hull_meV_per_atom": 0, "magnetic_order": "none"}, "notes_on_the_results": {"notes": ["The holes are so heavy that they may hop rather than move in bands, which the calculation assumes.", "The bands are r²SCAN's, corrected by a fit to HSE06's own levels at 35 k-points. Near the edges the fit misses a point that is left out of it by about 3 meV, on average.", "The bands have a gap of 8.42 eV, against a gap of 6.96 eV in r²SCAN with spin–orbit coupling.", "Within 0.3 eV of their top, the valence bands have maxima at Γ (one valley, shared by 2 bands), at Γ (one valley, 0.04 eV lower) and at Γ (one valley, shared by 2 bands, 0.26 eV lower).", "The highest power factor is sought among the dopings of 10¹⁷ to 10²¹ per cm³ that give the coefficient the carriers' own sign, and leave the Fermi level within 0.5 eV of the gap. At 300, 600 and 900 K it is still rising at one of those limits."]}, "run_times": {"this_property": ["r²SCAN+SOC single point with band energies, 2 runs (18 atoms, 4×4×4 k-mesh): 7 s (bands at 20 k-points) and 10 s (bands at 38 k-points) on 16 vCPUs (AMD EPYC).", "r²SCAN+SOC single point with band energies, 2 runs (18 atoms, 4×4×4 k-mesh): 9 s (bands at 2 k-points) and 9 s (bands at 4 k-points) on 4 vCPUs (AMD EPYC).", "Gaussian-process model of a hybrid's correction to the bands, 3 runs: 1 s each on 4 vCPUs (Intel Xeon), summing to 3 s.", "HSE06+SOC single point with band energies, 2 runs (18 atoms, 3×3×3 k-mesh, light settings): 32 s (bands at 4 k-points) and 57 s (bands at 27 k-points) on 16 vCPUs (AMD EPYC).", "BoltzTraP2, band interpolation and Boltzmann transport (18 atoms, 15 bands, 32 irreducible k-points): 8 s on 4 vCPUs (Intel Xeon).", "BoltzTraP2, band interpolation and search for valleys (18 atoms, 15 bands, 32 irreducible k-points): 3 s on 4 vCPUs (Intel Xeon).", "Together these used 30 vCPU-minutes."]}}